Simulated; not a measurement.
{"material": "amorphous SiO₂/largely crystalline HfO₂ with an oxide layer of 50% Ba and 50% La", "family": "dipole layers between amorphous silica and largely crystalline hafnia", "design": {"dopant": "Ba", "codopant": "La", "share": 50}, "added_cations_1e14_per_cm2": {"Ba": 3.63, "La": 3.63}, "method": "Learned potentials made this structure. NEP89 quenched the two films, and PET-MAD relaxed them, and then, with every mass set to 25 u, melted the middle of the stack at 5000 K, held it at 3200 K for 4.5 ps, cooled it to 1400 K in 9 ps and then to 100 K, and relaxed it. r²SCAN at 500 eV (PAW, Γ point, dipole correction) then relaxed it for up to 12 steps, towards 0.12 eV/Å. Atoms tagged 0 stayed where the potentials put them, and those tagged 2 moved as one body. The undoped stacks' and crystalline oxides' values were calculated beforehand in the DFT code, with the same PAW files. A threshold shift is the vacuum step of a blank, which is the same stack with a layer of HfO₂, less this stack's.", "check_against_measurements": "This method missed its check: for six elements, differences between mean shifts were 0.32 V off, where 0.25 was allowed and predicting no change gives 0.44. That supports a large change's direction, and not its size. The other quantities are unchecked. No measured shift was compared for Ba.", "limits": "There is no silicon channel, gate metal or fixed charge, and the layer was put at the interface by hand. The potentials have no explicit long-range electrostatics. PET-MAD's energies favour large dipoles more than r²SCAN's do, so it probably exaggerates differences between layers. The slab's free faces can set its gap. The melt's height is fixed by an assumed volume for each oxide, which the added thickness mostly repeats.", "note": "This is one small glass. Its step scatters from glass to glass by 0.6 to 1.2 V, depending on the layer, so only the mean of many is a prediction. A state's shares are as the DFT code divides it among the atoms, and another division would give other shares.", "zero_of_the_shifts": "The blank only adds HfO₂ to HfO₂, which should shift nothing, yet its vacuum step lies 0.26 ± 0.05 V from that of the stack with no layer, for an unknown cause. So the zero of these shifts is unsure by about that much, and those from the blank were mostly more negative than the measured ones.", "threshold_shift_of_all_cells_V": {"mean": -1.017, "standard_error": 0.071, "cells": 128, "mean_from_the_stack_with_no_layer": -0.752}, "r2SCAN": {"vacuum_step_hafnia_less_silica_eV": -0.01, "slab_gap_eV": 4.113, "highest_filled_state_shares": {"O": 0.94, "Si": 0.0, "Hf": 0.04, "La": 0.01, "Ba": 0.0}, "lowest_empty_state_shares": {"O": 0.67, "Si": 0.16, "Hf": 0.04, "La": 0.06, "Ba": 0.06}, "threshold_shift_V": -1.578, "largest_force_left_eV_per_angstrom": 0.077, "dopants": {"Ba": {"effective_coordination_number": 5.71, "oxygen_bond_angstrom": 2.743, "share_of_its_oxygens_on_Si": 0.8, "share_of_its_oxygens_on_Hf": 0.3}, "La": {"effective_coordination_number": 5.06, "oxygen_bond_angstrom": 2.375, "share_of_its_oxygens_on_Si": 0.16, "share_of_its_oxygens_on_Hf": 0.79}}, "Si_O_Si_bridges": 43, "oxygens_on_one_Si": 10, "O_O_bonds": 0}, "structure_from_the_learned_potentials": {"cell_angstrom": [10.5, 10.5, 30.0], "elements": "O Si O O Si O O O O O O O Si Si O O Si Si O O Si O O O O O O Si Si O Si Si O Si Si Si O Si O O O Si Si O O O O O Si Si O O Si Si O O O O O O Si O O O O Si O O O O Si O O O O Hf O O Hf O O O O O O O Hf O O O O O O Hf O O O O Hf O O O Hf Hf O O Hf Hf O O O O O O O O Hf O Hf O Hf Hf O Hf O Hf O Hf O Hf Hf O Hf O O Hf O Hf Hf O O Hf O Hf La O O Ba O O Ba O O La O Ba La O O La Ba O", "tags": "111010100010011100000100100111111011000101011111000100100001010010110010122222112211112221212122112212111122211111121222122221212111212122211211111111111111111111", "positions_angstrom": [[1.574, 2.169, 13.603], [1.783, 8.035, 12.295], [0.02, 1.8, 10.787], [10.174, 3.996, 5.416], [8.918, 1.511, 11.182], [6.128, 1.006, 5.894], [5.772, 1.465, 10.491], [4.032, 7.667, 8.517], [0.287, 7.834, 7.732], [8.171, 8.088, 8.082], [3.7, 1.749, 9.197], [9.475, 1.37, 5.807], [5.433, 10.312, 6.788], [2.827, 3.075, 8.989], [9.867, 8.725, 10.048], [9.317, 0.127, 12.011], [9.619, 8.668, 8.482], [2.504, 10.096, 7.05], [2.319, 4.42, 5.795], [2.261, 8.677, 6.248], [0.765, 8.012, 6.188], [6.957, 6.792, 10.165], [1.303, 0.606, 6.677], [10.314, 9.224, 5.577], [7.886, 8.646, 11.742], [5.412, 8.695, 6.471], [7.575, 3.194, 5.718], [2.858, 5.57, 13.89], [4.224, 0.984, 10.555], [1.329, 2.572, 8.493], [7.075, 7.241, 11.713], [8.244, 6.568, 14.24], [10.222, 4.194, 10.02], [4.936, 7.294, 7.213], [3.102, 2.485, 13.197], [0.754, 2.929, 9.977], [6.409, 2.52, 8.02], [6.594, 1.3, 9.082], [6.242, 6.45, 7.66], [2.203, 3.538, 10.466], [8.523, 5.543, 8.64], [9.422, 9.074, 11.554], [10.264, 0.127, 6.461], [8.095, 1.224, 9.777], [9.794, 6.197, 14.591], [4.304, 2.219, 14.218], [5.656, 7.223, 12.368], [8.37, 2.65, 12.14], [9.132, 2.937, 6.125], [0.816, 5.0, 6.048], [6.099, 10.469, 8.271], [2.36, 8.07, 10.728], [6.217, 2.586, 6.395], [9.75, 4.507, 8.514], [4.112, 6.269, 14.532], [9.269, 3.171, 7.729], [0.504, 5.069, 7.646], [4.152, 6.164, 6.337], [0.719, 6.55, 5.484], [4.21, 9.852, 10.468], [3.755, 4.588, 6.567], [3.186, 4.18, 13.006], [2.544, 9.824, 8.642], [3.454, 4.271, 8.131], [0.133, 8.376, 12.398], [7.463, 6.754, 8.653], [3.508, 1.609, 11.839], [10.02, 4.304, 16.854], [3.888, 0.28, 6.647], [4.923, 3.544, 6.069], [3.315, 8.758, 9.594], [9.679, 10.195, 7.924], [1.469, 0.602, 20.322], [2.711, 2.293, 22.564], [10.485, 2.284, 22.759], [4.115, 7.534, 23.054], [2.743, 0.536, 24.515], [7.995, 0.536, 24.515], [0.035, 4.048, 19.01], [3.603, 9.458, 18.735], [10.479, 5.781, 22.763], [7.989, 4.035, 24.53], [1.378, 4.104, 20.549], [9.247, 4.042, 20.932], [1.46, 2.646, 18.534], [6.87, 7.202, 17.104], [9.362, 4.031, 23.054], [2.739, 4.033, 24.524], [0.304, 0.529, 24.574], [9.041, 5.654, 18.981], [2.702, 5.778, 22.567], [6.861, 0.844, 19.91], [7.952, 5.779, 22.568], [7.823, 5.575, 20.53], [7.962, 2.295, 22.568], [10.486, 9.279, 22.755], [6.209, 9.894, 17.335], [3.73, 7.519, 20.845], [1.453, 2.284, 24.146], [7.992, 7.532, 24.519], [1.013, 9.027, 18.769], [5.55, 7.539, 24.584], [7.97, 8.902, 16.733], [10.229, 7.541, 19.077], [8.809, 7.545, 20.804], [9.358, 10.26, 16.071], [4.115, 4.035, 23.054], [6.704, 2.287, 24.151], [5.232, 9.284, 22.762], [6.019, 8.95, 19.921], [8.774, 9.146, 18.695], [1.035, 5.912, 18.373], [5.659, 3.869, 17.372], [3.892, 4.021, 20.956], [4.183, 2.157, 18.951], [0.3, 7.532, 24.579], [5.088, 4.112, 19.254], [5.555, 0.535, 24.576], [9.367, 7.53, 23.051], [5.548, 4.035, 24.583], [7.824, 9.457, 20.446], [4.121, 0.537, 23.05], [2.74, 7.532, 24.521], [6.699, 5.784, 24.154], [5.236, 2.288, 22.761], [8.173, 2.241, 20.45], [5.228, 5.787, 22.768], [2.38, 9.25, 20.356], [2.709, 9.282, 22.566], [2.492, 5.847, 20.437], [0.393, 5.917, 16.338], [9.154, 0.495, 20.963], [1.452, 9.279, 24.146], [9.196, 2.507, 18.77], [7.961, 9.282, 22.567], [2.566, 2.259, 20.343], [0.298, 4.031, 24.58], [9.372, 0.531, 23.049], [6.702, 9.284, 24.148], [3.979, 0.462, 20.899], [6.768, 3.712, 20.36], [1.448, 5.779, 24.15], [7.368, 5.31, 14.791], [5.124, 0.227, 19.096], [7.554, 5.017, 17.075], [6.25, 5.908, 19.403], [1.808, 5.122, 15.076], [4.924, 8.642, 14.199], [1.603, 0.69, 16.226], [9.778, 7.458, 16.997], [3.145, 2.834, 16.486], [3.667, 5.51, 18.805], [1.96, 6.48, 12.808], [0.179, 0.561, 18.05], [7.808, 8.047, 14.724], [6.033, 4.034, 13.067], [4.96, 7.537, 18.358], [1.155, 7.391, 20.608], [2.413, 9.086, 13.322], [0.63, 0.045, 14.466], [10.412, 4.273, 12.923], [8.12, 6.263, 12.571]]}, "structure_after_r2SCAN": {"cell_angstrom": [10.5, 10.5, 30.0], "elements": "O Si O O Si O O O O O O O Si Si O O Si Si O O Si O O O O O O Si Si O Si Si O Si Si Si O Si O O O Si Si O O O O O Si Si O O Si Si O O O O O O Si O O O O Si O O O O Si O O O O Hf O O Hf O O O O O O O Hf O O O O O O Hf O O O O Hf O O O Hf Hf O O Hf Hf O O O O O O O O Hf O Hf O Hf Hf O Hf O Hf O Hf O Hf Hf O Hf O O Hf O Hf Hf O O Hf O Hf La O O Ba O O Ba O O La O Ba La O O La Ba O", "tags": "111010100010011100000100100111111011000101011111000100100001010010110010122222112211112221212122112212111122211111121222122221212111212122211211111111111111111111", "positions_angstrom": [[1.595, 1.762, 13.692], [1.899, 7.806, 12.301], [0.029, 1.679, 10.669], [10.174, 3.996, 5.416], [8.951, 1.353, 11.124], [6.128, 1.006, 5.894], [5.754, 1.477, 10.48], [4.032, 7.667, 8.517], [0.287, 7.834, 7.732], [8.171, 8.088, 8.082], [3.729, 1.722, 9.134], [9.475, 1.37, 5.807], [5.433, 10.312, 6.788], [2.832, 3.035, 8.95], [9.884, 8.626, 10.04], [9.368, -0.025, 11.939], [9.619, 8.668, 8.482], [2.504, 10.096, 7.05], [2.319, 4.42, 5.795], [2.261, 8.677, 6.248], [0.765, 8.012, 6.188], [6.99, 6.805, 10.17], [1.303, 0.606, 6.677], [10.314, 9.224, 5.577], [8.036, 8.402, 11.912], [5.412, 8.695, 6.471], [7.575, 3.194, 5.718], [2.867, 5.229, 13.812], [4.223, 0.92, 10.492], [1.346, 2.547, 8.406], [7.163, 7.038, 11.77], [8.312, 6.059, 14.202], [10.221, 4.114, 9.995], [4.936, 7.294, 7.213], [3.066, 2.183, 13.181], [0.748, 2.848, 9.897], [6.409, 2.52, 8.02], [6.594, 1.3, 9.082], [6.242, 6.45, 7.66], [2.188, 3.453, 10.415], [8.523, 5.543, 8.64], [9.51, 8.905, 11.573], [10.264, 0.127, 6.461], [8.091, 1.125, 9.732], [9.864, 5.711, 14.551], [4.328, 1.978, 14.129], [5.744, 7.015, 12.417], [8.395, 2.467, 12.093], [9.132, 2.937, 6.125], [0.816, 5.0, 6.048], [6.099, 10.469, 8.271], [2.426, 7.983, 10.727], [6.217, 2.586, 6.395], [9.75, 4.507, 8.514], [4.236, 5.764, 14.371], [9.269, 3.171, 7.729], [0.504, 5.069, 7.646], [4.152, 6.164, 6.337], [0.719, 6.55, 5.484], [4.282, 9.797, 10.382], [3.755, 4.588, 6.567], [3.022, 3.844, 12.9], [2.544, 9.824, 8.642], [3.454, 4.271, 8.131], [0.26, 8.227, 12.374], [7.463, 6.754, 8.653], [3.396, 1.411, 11.752], [10.076, 3.558, 16.732], [3.888, 0.28, 6.647], [4.923, 3.544, 6.069], [3.32, 8.73, 9.587], [9.679, 10.195, 7.924], [1.517, -0.246, 20.298], [2.741, 1.409, 22.523], [10.515, 1.401, 22.718], [4.145, 6.65, 23.013], [2.773, -0.348, 24.474], [8.025, -0.347, 24.474], [0.067, 3.212, 18.956], [3.635, 8.612, 18.675], [10.509, 4.897, 22.722], [8.019, 3.152, 24.489], [1.391, 3.26, 20.513], [9.286, 3.176, 20.883], [1.509, 1.823, 18.507], [6.85, 6.488, 17.053], [9.392, 3.148, 23.013], [2.769, 3.149, 24.484], [0.334, -0.354, 24.533], [9.069, 4.8, 18.937], [2.732, 4.895, 22.526], [6.88, -0.006, 19.897], [7.982, 4.895, 22.528], [7.862, 4.692, 20.493], [7.992, 1.411, 22.528], [10.516, 8.396, 22.714], [6.234, 9.189, 17.268], [3.767, 6.644, 20.774], [1.483, 1.4, 24.106], [8.022, 6.648, 24.479], [1.056, 8.161, 18.763], [5.58, 6.655, 24.543], [8.01, 8.187, 16.764], [10.238, 6.719, 19.114], [8.822, 6.679, 20.77], [9.431, 9.533, 16.121], [4.145, 3.152, 23.013], [6.734, 1.403, 24.11], [5.262, 8.4, 22.721], [6.038, 8.119, 19.856], [8.82, 8.356, 18.715], [1.06, 5.114, 18.358], [5.72, 3.086, 17.324], [3.926, 3.146, 20.906], [4.228, 1.319, 18.895], [0.33, 6.649, 24.538], [5.15, 3.253, 19.217], [5.585, -0.348, 24.536], [9.397, 6.646, 23.01], [5.578, 3.152, 24.542], [7.826, 8.618, 20.438], [4.151, -0.346, 23.009], [2.77, 6.648, 24.48], [6.729, 4.901, 24.113], [5.266, 1.404, 22.72], [8.218, 1.372, 20.411], [5.258, 4.903, 22.727], [2.433, 8.402, 20.326], [2.74, 8.399, 22.525], [2.506, 4.987, 20.405], [0.399, 5.245, 16.355], [9.189, -0.367, 20.92], [1.482, 8.396, 24.105], [9.252, 1.661, 18.729], [7.992, 8.399, 22.526], [2.617, 1.414, 20.305], [0.328, 3.147, 24.539], [9.402, -0.352, 23.008], [6.732, 8.4, 24.107], [4.007, -0.403, 20.846], [6.809, 2.843, 20.328], [1.478, 4.896, 24.11], [7.475, 4.756, 14.691], [5.165, -0.608, 19.024], [7.575, 4.314, 16.993], [6.304, 5.037, 19.347], [1.879, 4.796, 15.041], [5.021, 8.191, 14.444], [1.712, -0.006, 16.237], [9.698, 6.666, 17.042], [3.182, 2.194, 16.485], [3.686, 4.624, 18.758], [2.026, 6.228, 12.752], [0.251, -0.263, 18.092], [7.822, 7.494, 14.747], [5.954, 3.839, 12.949], [4.948, 6.665, 18.374], [1.172, 6.528, 20.621], [2.55, 8.764, 13.394], [0.653, -0.42, 14.503], [10.468, 3.854, 12.938], [8.16, 5.93, 12.516]]}, "run_times": ["melt and quench of 2 cells with the learned potential PET-MAD, 64 runs (162 atoms): 1,986 to 5,332 s each on 4 vCPUs (AMD EPYC, Intel Xeon).", "r²SCAN relaxation, 128 runs (162 atoms): 138 to 1,000 s each on 16 vCPUs (AMD EPYC, Intel Xeon).", "HSE06 single point, 4 runs (162 atoms): 457 to 751 s each on 16 vCPUs (AMD EPYC)."]}